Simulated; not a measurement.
{"formula": "La2OBr3", "space_group": "C2/m", "property": "effective masses", "method": {"name": "r²SCAN+rVV10 without spin–orbit coupling or phonons, as the bare bands' conductivity masses, averaged over each edge's carriers at 300 K", "program": "The DFT code and BoltzTraP2 26.3.1"}, "notes": ["A carrier's mass is the harmonic mean over directions.", "The distance to the next band is the least at one k-point, among the states within 0.1 eV of the edge.", "A density-of-states mass gives the effective density of states at 300 K, and can lie under the conductivity mass where a band isn't parabolic.", "Values are capped at 50 mₑ. A heavier mass is only rough, and the interpolation's noise can make it far too light.", "Coordinates of k are in the reciprocal axes of the conventional cell.", "The remaining notes are on the crystal's structure and ground state.", "The gap of a halide in r²SCAN+rVV10 is typically 25 to 35% too narrow, by our tests."], "caution": "Some of these results are doubtful; see the notes after them.", "structure": {"cell": {"a": 16.632, "b": 4.18, "c": 10.998, "beta": 118.24}, "sites": [["La", "4i", 0.0849, 0, 0.4506], ["La", "4i", 0.3684, 0, 0.2148], ["O", "4i", 0.0799, 0, 0.6675], ["Br", "4i", 0.1591, 0, 0.0139], ["Br", "4i", 0.2659, 0, 0.3811], ["Br", "4i", 0.4477, 0, 0.7742]], "relaxed_in": "r²SCAN+rVV10", "starting_structure": "a calculated one from the Open Quantum Materials Database"}, "values": {"electron_mass_mₑ": 5.3, "electron_masses_by_direction_mₑ": {"at 11° from a": 4.1, "along b": 4.5, "at 11° from the normal to the ab plane": 9.7}, "electron_density_of_states_mass_mₑ": 4.9, "effective_density_of_conduction_states_at_300_K_per_cm3": 2.7e+20, "conduction_bottom_at": "zone-boundary point k = (0, 0, 0.5)", "distance_to_the_next_conduction_band_eV": 0.12, "hole_mass_mₑ": 14, "hole_masses_by_direction_mₑ": {"along b": 5.0, "at 2° from c": "over 50", "at 2° from the normal to the bc plane": "over 50"}, "hole_density_of_states_mass_mₑ": 12, "effective_density_of_valence_states_at_300_K_per_cm3": 1e+21, "valence_top_at": "zone-boundary point k = (0.5, 0.5, 0)", "distance_to_the_next_valence_band_eV": "over 3"}, "ground_state": {"method": "r²SCAN+rVV10", "program": "dft", "energy_above_hull_meV_per_atom": 25, "magnetic_order": "none"}, "notes_on_the_results": {"notes": ["Holes, whose edge lies at the zone-boundary point k = (0.5, 0.5, 0): 5.00 mₑ along b, 78 at 2° from c and 630 at 2° from the normal to the bc plane, with a harmonic mean of 14.0. Their density-of-states mass, with all bands and valleys, is 11.7 mₑ. At the edge's own wavevector, the next band lies 3.69 eV lower. Among the states within 0.1 eV of the edge, that vertical distance falls to about 3.18 eV.", "The remaining notes are on the crystal's structure and ground state.", "The crystal's strongest bonds, judged by their lengths, formed layers before its relaxation, and now form a three-dimensional network."], "on_the_method": {"known_error": "We have no test on bands as narrow as its electrons' and holes', whose masses depend strongly on the functional, and whose real carriers often hop as small polarons."}}, "run_times": {"this_property": ["r²SCAN+rVV10 single point with band energies, 5 runs (12 atoms, 36 k-points): from 6 s (bands at 58 k-points) to 20 s (bands at 300 k-points) on 16 vCPUs, summing to 69 s.", "BoltzTraP2, band interpolation and Boltzmann transport (12 atoms, 6 bands, 376 irreducible k-points): 5 s on 4 vCPUs (AMD EPYC).", "Together these used 19 vCPU-minutes."]}}